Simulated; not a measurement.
{"formula": "Sr3Mn2Sn7", "space_group": "Cmmm", "property": "Mössbauer parameters", "of": {"nucleus": "119Sn"}, "method": {"name": "r²SCAN", "program": "dft", "known_error": "In our tests its isomer shifts missed 27 measured ones by 0.12 mm/s on average, and its splittings were typically a quarter off, and too large for tin(II)."}, "notes": ["The parameters are for atoms at rest. Velocities are for the γ ray of 23.87 keV. The splitting has the sign of eQVzz, for the excited level's tabulated quadrupole moment Q of −132 mb (Stone, IAEA, INDC(NDS)-0833, 2021). A site's number counts its element's sites in the structure's order.", "The hyperfine field rests on the calculated magnetic order, leaves out its orbital and dipolar parts, and isn't given as a value. At Sb in Pd₂MnSb it was 15% too large (Phys. Rev. C 13, OSTI 7362589).", "The isomer shift is against CaSnO₃ or SnO₂, from the density at the nucleus by a straight line that is fitted to the measured shifts of 27 sites. How well it ranks similar crystals hasn't been tested.", "Spin–orbit coupling is left out, which can move the gradients at and beside Sn. In our tests it moved some heavy elements' by next to nothing, and Bi's in Bi₂Se₃ by over half.", "The gradients are those of the magnetic state, whose order, uneven filling of the orbitals or slight distortion can give a site a gradient or an asymmetry that the structure's symmetry forbids.", "The remaining notes are on the crystal's structure and ground state.", "r²SCAN can give a metal moments that are too large, or that the real one lacks, and can choose the wrong order."], "values": {"sites": {"Sn1": {"isomer_shift_mm_per_s": 2.76, "quadrupole_splitting_mm_per_s": -1.1, "Vzz_1e21_V_per_m2": 13.2, "asymmetry": 0.14, "Vzz_axis": "along b", "contact_hyperfine_field_T": null}, "Sn2": {"isomer_shift_mm_per_s": 1.95, "quadrupole_splitting_mm_per_s": -1.18, "Vzz_1e21_V_per_m2": 14.1, "asymmetry": 0.23, "Vzz_axis": "along a", "contact_hyperfine_field_T": null}, "Sn3": {"isomer_shift_mm_per_s": 2.25, "quadrupole_splitting_mm_per_s": -2.0, "Vzz_1e21_V_per_m2": 24.1, "asymmetry": 0.03, "Vzz_axis": "along c", "contact_hyperfine_field_T": null}, "Sn4": {"isomer_shift_mm_per_s": 2.24, "quadrupole_splitting_mm_per_s": -1.72, "Vzz_1e21_V_per_m2": 20.5, "asymmetry": 0.29, "Vzz_axis": "along a", "contact_hyperfine_field_T": null}}, "mean_isomer_shift_mm_per_s": 2.24}, "structure": {"cell": {"a": 4.705, "b": 29.13, "c": 4.889}, "sites": [["Sr", "2a", 0, 0, 0], ["Sr", "4j", 0, 0.3178, 0.5], ["Mn", "4i", 0, 0.1294, 0], ["Sn", "2c", 0.5, 0, 0.5], ["Sn", "4i", 0, 0.2216, 0], ["Sn", "4i", 0, 0.4156, 0], ["Sn", "4j", 0, 0.0855, 0.5]], "relaxed_in": "r²SCAN", "starting_structure": "a calculated one from the Alexandria database"}, "ground_state": {"method": "r²SCAN", "program": "dft", "energy_above_hull_meV_per_atom": 64, "magnetic_order": "antiferromagnetic"}, "notes_on_the_results": {"notes": ["At Sn1 the calculation gives a contact hyperfine field of zero.", "At Sn2 the calculation gives a contact hyperfine field of size 3.6 T.", "At Sn3 the calculation gives a contact hyperfine field of size 5.6 T.", "At Sn4 the calculation gives a contact hyperfine field of zero.", "By Löwdin's projections, Sn2's valence shell holds 1.37 s and 3.01 p electrons, of which the p orbital along the axis of Vzz holds 0.84 electrons, and the two across it 1.09 each on average; Sn3's valence shell holds 1.49 s and 2.85 p electrons, of which the p orbital along the axis of Vzz holds 0.76 electrons, and the two across it 1.05 each on average; Sn4's valence shell holds 1.50 s and 2.80 p electrons, of which the p orbital along the axis of Vzz holds 0.77 electrons, and the two across it 1.02 each on average. These counts move charge from anions to cations, so they compare only between sites with like neighbours, and to about 0.03 electron. In our tests such counts followed large changes of a gradient, but not always those of about 10%. In a few test crystals an s electron was worth about +3.6 mm/s of shift, and a p electron −0.4."]}, "run_times": {"this_property": ["r²SCAN single point with electric field gradients, 2 runs (24 atoms, spin-polarised): 71 s (144 k-points) and 87 s (360 k-points) on 16 vCPUs (AMD EPYC).", "r²SCAN single point (24 atoms, 144 k-points, spin-polarised): 67 s on 16 vCPUs (AMD EPYC).", "Together these used 60 vCPU-minutes."]}}